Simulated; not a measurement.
{"formula": "KNaLaNbO5", "space_group": "P4/nmm", "property": "point defect", "of": {"defect": "N on O's site", "site": ["O", "2c", 0.25, 0.25, 0.9686]}, "method": {"name": "HSE06 supercell at one k-point, with the atoms held where r²SCAN left them after a search in PBEsol, and corrected for its size", "program": "VASP 6.6.1, with our DFT code for the band gap and the permittivities, and pydefect 0.10.1 for the correction"}, "notes": ["Only the nearest neighbours are listed, so longer bonds may be left out.", "In such a compound of Nb, HSE06's gap may be too wide as well as too narrow, and the levels' depths err with it.", "The remaining notes are on the crystal's structure and ground state.", "In a wide-gap oxide of Ti, V, Nb, Ta, Mo or W, the gap in r²SCAN is typically 0 to 15% below the measured edge of absorption, by our tests."], "caution": "Some of these results are doubtful; see the notes after them.", "structure": {"origin_choice": 2, "cell": {"a": 5.796, "c": 8.271}, "sites": [["K", "2a", 0.75, 0.25, 0], ["Na", "2c", 0.25, 0.25, 0.2413], ["La", "2b", 0.75, 0.25, 0.5], ["Nb", "2c", 0.25, 0.25, 0.747], ["O", "2c", 0.25, 0.25, 0.9686], ["O", "8j", 0.0216, 0.0216, 0.6762]], "relaxed_in": "r²SCAN", "starting_structure": "a measured one from the Crystallography Open Database"}, "values": {"host_band_gap_eV": 5.07, "stable_charges": null, "transition_levels": [{"charges": "+2/-1", "above_valence_band_eV": null, "below_conduction_band_eV": null}]}, "ground_state": {"method": "r²SCAN", "program": "our DFT code", "energy_above_hull_meV_per_atom": 0, "magnetic_order": "none"}, "notes_on_the_results": {"notes": ["Charges from +3 to −1 were calculated, in a supercell of 72 atoms whose images lie 11.6 Å apart. There, at one mean-value k-point, away from Γ, VASP relaxed 18 defect structures with PBEsol, and then, with r²SCAN, the best at each charge that the defect held. A relaxation stops, often at its first step in the second functional, once it is predicted to gain under 4 meV more in the first or 8 meV in the second, and that gain is counted. One that runs out of steps may have up to 50 meV left. The size correction (after Kumagai and Oba) uses a static permittivity of 13.7 to 13.9 by axis. Of two sites it is on the one that is lowest at a charge of −1, by 0.17 eV in PBEsol. Its other charges were started only there, and on another site its levels may differ.", "VASP then ran HSE06 on five of the defect's structures and on the perfect cell, with the atoms held. Those are the states that were stable in r²SCAN or might become so, and the hybrid hasn't tested any other charge. The valence-band top is the perfect cell's highest level, moved by r²SCAN's step from its k-point to the true top, and the gap of 5.1 eV is HSE06's by our DFT code.", "The study in r²SCAN has these doubts. The closed shell at a charge of +1 came out unstable beside a stable open one, from whose structure it wasn't started. So a lower form or spin of it may have been missed, and its energy and levels aren't settled. The hybrid ran only on its structures, so a level beside a charge of +1 isn't settled here either.", "As the Fermi level rises through the gap, the defect's charge seems to go from +2 to −1. (+2/−1) isn't settled, and came out 1.88 eV above the valence-band top and 3.19 eV below the conduction-band bottom. It takes more than one electron at once (negative U), and there the charge +1 lies 0.22 eV higher and 0 lies 0.09 eV higher.", "Counting from the valence-band top, the study from r²SCAN's energies, in the same gap, has (+2/0) at 1.69 eV; (0/−1) at 1.82 eV. Not all of that study's levels are settled.", "At a charge of −1, it has 1 Nb at 1.81 Å and 1 Na at 2.30 Å, where O had 1 Nb at 1.83 Å and 1 Na at 2.25 Å. At a charge of +2, with one unpaired electron and 93% of the atoms' spin on one N and one O, it has 1 O at 1.37 Å and 1 Na at 2.33 Å, where O had 1 Nb at 1.83 Å and 1 Na at 2.25 Å (of which 1 Nb is now 2.04 Å away), and lies 0.6 Å off the site, and one O atom has moved 1.7 Å towards the defect's site.", "At a charge of +3, HSE06 leaves a force of 2.1 eV/Å, net of any in the perfect cell, on an atom of a localised state that misses being stable by 0.49 eV, so that state might gain up to some tenths of an eV by relaxing.", "Much of the conduction-band bottom lies on La, whose 4f levels r²SCAN misplaces, so the defect's levels are less sure than usual."], "on_the_method": {"known_error": "Only two deep acceptors' levels were checked, which were 0.06 and 0.13 eV deeper than measured."}}, "run_times": {"this_property": ["Our DFT code, r²SCAN single point (18 atoms, 36 k-points): 7 s on 4 vCPUs (Intel Xeon 6975P-C).", "Our DFT code, HSE06 single point (18 atoms, 32 k-points): 42 s on 16 vCPUs (AMD EPYC).", "Our DFT code, r²SCAN single point with band energies (18 atoms, 64 k-points, bands at 4 k-points): 12 s on 4 vCPUs (AMD EPYC).", "Our DFT code, r²SCAN DFPT Γ-point phonons, permittivity and Born charges with their ground state (18 atoms, 36 k-points, further k-points of its own for the field's response): 37 s on 16 vCPUs (AMD EPYC).", "pydefect, finite-size charge corrections, 23 runs: 2 to 3 s each on 4 vCPUs, summing to 49 s.", "Its runs, timed or not, include those on the perfect crystal, and the semilocal search for the defect's structures."]}}